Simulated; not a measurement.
{"formula": "C7H8Cl2O4", "space_group": "C2", "property": "electric field gradients and quadrupole couplings", "method": {"name": "r²SCAN+rVV10", "program": "dft", "known_error": "In our tests on 74 crystals, 83 quadrupole couplings of various elements lay typically 10% from the measured ones, and within 25% four times in five, though small ones can be far off."}, "notes": ["The gradients are for atoms at rest. Vzz is the tensor's principal value of largest size. A coupling is the size of eQVzz/h, for the isotope's tabulated quadrupole moment Q (Stone, IAEA, INDC(NDS)-0833, 2021). A site's number counts its element's sites in the structure's order.", "Our tests had no ²H. Where water or a CH₃, NH₃ or NH₄ group turns, a measured coupling is an average, and can be far smaller.", "The remaining notes are on the crystal's structure and ground state.", "In a crystal of molecules, the gap in r²SCAN+rVV10 was typically 35 to 45% narrower than by G₀W₀ in our tests."], "caution": "Some of these results are doubtful; see the notes after them.", "values": {"sites": {"C1": {"Vzz_1e21_V_per_m2": -4.65, "asymmetry": 0.97}, "C2": {"Vzz_1e21_V_per_m2": 4.41, "asymmetry": 0.99}, "C3": {"Vzz_1e21_V_per_m2": 2.95, "asymmetry": 0.79}, "C4": {"Vzz_1e21_V_per_m2": 2.9, "asymmetry": 0.76}, "C5": {"Vzz_1e21_V_per_m2": -4.22, "asymmetry": 0.66}, "C6": {"Vzz_1e21_V_per_m2": 0.88, "asymmetry": 0.09}, "C7": {"Vzz_1e21_V_per_m2": 0.78, "asymmetry": 0.15}, "C8": {"Vzz_1e21_V_per_m2": -4.28, "asymmetry": 0.67}, "H1": {"Vzz_1e21_V_per_m2": 2.53, "asymmetry": 0.05, "isotope": "2H", "quadrupole_coupling_size_MHz": 0.175, "highest_NQR_line_MHz": 0.133}, "H2": {"Vzz_1e21_V_per_m2": 2.76, "asymmetry": 0.03, "isotope": "2H", "quadrupole_coupling_size_MHz": 0.191, "highest_NQR_line_MHz": 0.144}, "H3": {"Vzz_1e21_V_per_m2": 2.52, "asymmetry": 0.05, "isotope": "2H", "quadrupole_coupling_size_MHz": 0.174, "highest_NQR_line_MHz": 0.133}, "H4": {"Vzz_1e21_V_per_m2": 2.81, "asymmetry": 0.03, "isotope": "2H", "quadrupole_coupling_size_MHz": 0.194, "highest_NQR_line_MHz": 0.147}, "H5": {"Vzz_1e21_V_per_m2": 2.82, "asymmetry": 0.04, "isotope": "2H", "quadrupole_coupling_size_MHz": 0.195, "highest_NQR_line_MHz": 0.148}, "H6": {"Vzz_1e21_V_per_m2": 2.8, "asymmetry": 0.03, "isotope": "2H", "quadrupole_coupling_size_MHz": 0.194, "highest_NQR_line_MHz": 0.147}, "H7": {"Vzz_1e21_V_per_m2": 2.82, "asymmetry": 0.04, "isotope": "2H", "quadrupole_coupling_size_MHz": 0.195, "highest_NQR_line_MHz": 0.148}, "H8": {"Vzz_1e21_V_per_m2": 2.85, "asymmetry": 0.03, "isotope": "2H", "quadrupole_coupling_size_MHz": 0.197, "highest_NQR_line_MHz": 0.149}, "O1": {"Vzz_1e21_V_per_m2": -18.5, "asymmetry": 1.0, "isotope": "17O", "quadrupole_coupling_size_MHz": 11.5, "highest_NQR_line_MHz": 3.04}, "O2": {"Vzz_1e21_V_per_m2": -18.4, "asymmetry": 0.99, "isotope": "17O", "quadrupole_coupling_size_MHz": 11.4, "highest_NQR_line_MHz": 3.02}, "O3": {"Vzz_1e21_V_per_m2": -14.4, "asymmetry": 0.43, "isotope": "17O", "quadrupole_coupling_size_MHz": 8.9, "highest_NQR_line_MHz": 2.58}, "O4": {"Vzz_1e21_V_per_m2": -14.2, "asymmetry": 0.39, "isotope": "17O", "quadrupole_coupling_size_MHz": 8.8, "highest_NQR_line_MHz": 2.57}, "Cl1": {"Vzz_1e21_V_per_m2": 29.3, "asymmetry": 0.32, "Vzz_axis": "towards a neighbouring C", "isotope": "35Cl", "quadrupole_coupling_size_MHz": 57.9, "highest_NQR_line_MHz": 29.5}, "Cl2": {"Vzz_1e21_V_per_m2": 29.7, "asymmetry": 0.27, "Vzz_axis": "towards a neighbouring C", "isotope": "35Cl", "quadrupole_coupling_size_MHz": 58.6, "highest_NQR_line_MHz": 29.7}}}, "structure": {"cell": {"a": 14.15, "b": 8.874, "c": 9.613, "beta": 130.43}, "sites": [["C", "2a", 0, 0, 0], ["C", "2b", 0, 0.303, 0.5], ["C", "4c", 0.005, 0.0556, 0.4243], ["C", "4c", 0.0152, 0.7522, 0.093], ["C", "4c", 0.0966, 0.7045, 0.9269], ["C", "4c", 0.1038, 0.0937, 0.0395], ["C", "4c", 0.1146, 0.3975, 0.5844], ["C", "4c", 0.1351, 0.0074, 0.5053], ["H", "4c", 0.0603, 0.9787, 0.6883], ["H", "4c", 0.0668, 0.172, 0.9272], ["H", "4c", 0.0906, 0.6749, 0.1921], ["H", "4c", 0.1027, 0.4627, 0.4778], ["H", "4c", 0.1279, 0.475, 0.6838], ["H", "4c", 0.1469, 0.1585, 0.164], ["H", "4c", 0.1735, 0.0229, 0.0566], ["H", "4c", 0.1965, 0.3269, 0.6511], ["O", "4c", 0.0228, 0.204, 0.638], ["O", "4c", 0.0515, 0.9003, 0.1535], ["O", "4c", 0.1529, 0.7778, 0.8997], ["O", "4c", 0.2167, 0.0835, 0.5404], ["Cl", "4c", 0.1341, 0.51, 0.9928], ["Cl", "4c", 0.1544, 0.8089, 0.5506]], "relaxed_in": "r²SCAN+rVV10", "starting_structure": "a measured one from the Crystallography Open Database"}, "ground_state": {"method": "r²SCAN+rVV10", "program": "dft", "energy_above_hull_meV_per_atom": 270, "magnetic_order": "none"}, "notes_on_the_results": {"notes": ["By Löwdin's projections, Cl1's p orbital along the axis of Vzz holds 1.34 electrons, and the two across it 1.91 each on average; Cl2's p orbital along the axis of Vzz holds 1.34 electrons, and the two across it 1.91 each on average. These counts move charge from anions to cations, so they compare only between sites with like neighbours, and to about 0.03 electron. In our tests such counts followed large changes of a gradient, but not always those of about 10%.", "Where the asymmetry is near 1, Vzz's sign and axis say little."]}, "run_times": {"this_property": ["r²SCAN+rVV10 single point with electric field gradients (42 atoms, 96 k-points): 20 s on 16 vCPUs (AMD EPYC).", "r²SCAN+rVV10 single point (42 atoms, 96 k-points): 42 s on 16 vCPUs (Intel Xeon).", "Together these used 17 vCPU-minutes."]}}